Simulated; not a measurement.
{"material": "amorphous SiO₂/largely crystalline HfO₂ with an oxide layer of 75% Ac and 25% Gd", "family": "dipole layers between amorphous silica and largely crystalline hafnia", "design": {"dopant": "Gd", "codopant": "Ac", "share": 75}, "added_cations_1e14_per_cm2": {"Ac": 5.44, "Gd": 1.81}, "method": "Learned potentials made this structure. NEP89 quenched the two films, and PET-MAD relaxed them, and then, with every mass set to 25 u, melted the middle of the stack at 5000 K, held it at 3200 K for 4.5 ps, cooled it to 1400 K in 9 ps and then to 100 K, and relaxed it. r²SCAN in VASP at 420 eV (PAW, Γ point, dipole correction) then relaxed it for up to 12 steps, towards 0.12 eV/Å. Atoms tagged 0 stayed where the potentials put them, and those tagged 2 moved as one body. A threshold shift is the vacuum step of a blank, which is the same stack with a layer of HfO₂, less this stack's. The learned potential is poor for open 4f shells, so it melted Y in place of Gd, and only the DFT relaxation tells the two apart. There Gd is trivalent, with its 4f electrons held in the core, so their levels are left out of the gap. Our DFT code has no PAW file of Eu, Gd or Yb with 4f in the core, so VASP calculated these cells. The undoped ones are our DFT code's.", "check_against_measurements": "This method missed its check: for six elements, differences between mean shifts were 0.32 V off, where 0.25 was allowed and predicting no change gives 0.44. That supports a large change's direction, and not its size. The other quantities are unchecked. No measured shift was compared for Ac. Measured with Gd alone, in other stacks: about −0.35 V from a cap of unknown dose, though +0.11 V without the gate's silicon overlayer (Caraveo-Frescas et al., Applied Physics Letters, 2012).", "limits": "There is no silicon channel, gate metal or fixed charge, and the layer was put at the interface by hand. The potentials have no explicit long-range electrostatics. PET-MAD's energies favour large dipoles more than r²SCAN's do, so it probably exaggerates differences between layers. The slab's free faces can set its gap. The melt's height is fixed by an assumed volume for each oxide, which the added thickness mostly repeats.", "note": "This is one small glass. Its step scatters from glass to glass by 0.6 to 1.2 V, depending on the layer, so only the mean of many is a prediction. A state's shares are of its weight inside VASP's PAW spheres, and another division would give other shares.", "zero_of_the_shifts": "The blank only adds HfO₂ to HfO₂, which should shift nothing, yet its vacuum step lies 0.26 ± 0.05 V from that of the stack with no layer, for an unknown cause. So the zero of these shifts is unsure by about that much, and those from the blank were mostly more negative than the measured ones.", "threshold_shift_of_all_cells_V": {"mean": -0.62, "standard_error": 0.065, "cells": 128, "mean_from_the_stack_with_no_layer": -0.355}, "r2SCAN": {"vacuum_step_hafnia_less_silica_eV": -1.29, "slab_gap_eV": 4.32, "highest_filled_state_shares": {"Si": 0.01, "O": 0.96, "Hf": 0.0, "Ac": 0.04, "Gd": 0.0}, "lowest_empty_state_shares": {"Si": 0.0, "O": 0.15, "Hf": 0.85, "Ac": 0.0, "Gd": 0.0}, "threshold_shift_V": 0.669, "largest_force_left_eV_per_angstrom": 0.238, "dopants": {"Ac": {"effective_coordination_number": 6.04, "oxygen_bond_angstrom": 2.563, "share_of_its_oxygens_on_Si": 0.73, "share_of_its_oxygens_on_Hf": 0.43}, "Gd": {"effective_coordination_number": 6.28, "oxygen_bond_angstrom": 2.367, "share_of_its_oxygens_on_Si": 0.31, "share_of_its_oxygens_on_Hf": 0.77}}, "Si_O_Si_bridges": 39, "oxygens_on_one_Si": 18, "O_O_bonds": 0}, "structure_from_the_learned_potentials": {"cell_angstrom": [10.5, 10.5, 30.0], "elements": "Si O O Si Si O O O O Si O O O Si O Si O Si O O O O Si O Si Si Si Si O O Si O O O Si Si Si Si O O O O Si O O O Si O O O O O O O O Si O O O O O O O O O Si O Si O Si O Si O O O Hf O O Hf O Hf Hf Hf O O Hf Hf O Hf O O O Hf O Hf O O O O O Hf Hf O O Hf O Hf O O O O O O Hf Hf O O Hf O O O O O Hf O Hf O O O Hf O Hf O O O Hf Hf O O Hf O O O O O Ac Ac Ac O O Gd O O O O O Ac Gd O Ac O O Ac O", "tags": "01111010111010101101110001110011001101001000010100111111110111100010000121221121212121122221121111212221221111211112212212112222221221121211212111111111111111111111", "positions_angstrom": [[6.169, 8.598, 8.69], [1.646, 9.969, 11.698], [10.034, 3.177, 9.987], [0.537, 8.76, 11.53], [10.234, 3.933, 14.126], [3.147, 6.063, 6.931], [3.637, 6.277, 10.944], [7.966, 6.501, 6.187], [5.49, 7.966, 10.078], [1.251, 6.265, 15.512], [0.036, 3.357, 18.857], [3.481, 0.656, 8.35], [0.121, 2.788, 15.218], [1.668, 5.991, 7.621], [6.048, 5.712, 11.781], [1.436, 3.488, 6.322], [4.23, 10.098, 12.493], [2.758, 0.228, 12.597], [7.749, 8.847, 8.881], [4.088, 8.629, 18.933], [4.994, 1.296, 10.373], [1.34, 7.355, 11.633], [9.06, 3.06, 6.667], [9.16, 4.525, 7.312], [2.323, 1.757, 8.538], [10.44, 4.148, 11.219], [5.376, 4.424, 12.594], [2.048, 6.25, 10.662], [2.502, 4.258, 5.309], [5.231, 5.897, 5.531], [8.872, 7.921, 9.624], [8.159, 7.614, 11.019], [0.892, 1.212, 9.06], [1.892, 6.64, 9.101], [5.041, 6.97, 11.28], [7.106, 5.018, 16.34], [6.396, 6.218, 6.675], [5.181, 9.122, 13.386], [6.425, 4.864, 7.612], [9.197, 1.808, 7.701], [9.423, 5.307, 11.561], [5.918, 7.503, 7.53], [6.14, 3.351, 7.035], [2.119, 2.193, 6.986], [5.834, 2.175, 8.104], [2.951, 2.814, 9.598], [3.899, 4.96, 5.958], [4.905, 7.666, 12.737], [10.445, 3.09, 5.727], [4.702, 3.563, 6.286], [4.684, 9.147, 14.93], [2.928, 1.77, 12.052], [1.446, 4.792, 10.996], [0.106, 3.264, 12.654], [6.85, 3.53, 15.674], [3.864, 2.388, 10.857], [4.511, 3.698, 11.448], [8.943, 0.85, 10.162], [7.493, 2.953, 6.152], [4.519, 4.765, 13.895], [6.535, 3.334, 13.015], [10.248, 8.746, 10.095], [5.438, 0.021, 17.345], [9.209, 6.753, 8.519], [0.376, 6.528, 6.7], [5.028, 0.92, 8.769], [10.025, 9.008, 12.812], [9.854, 1.72, 9.183], [5.696, 10.062, 8.269], [9.309, 6.097, 7.07], [1.32, 4.409, 7.682], [6.559, 2.495, 14.43], [7.435, 10.186, 22.874], [7.507, 0.698, 18.984], [2.181, 2.45, 24.639], [5.686, 3.821, 23.164], [3.656, 0.634, 19.516], [7.392, 3.439, 19.045], [3.937, 6.405, 24.267], [9.212, 8.804, 20.985], [2.185, 3.82, 23.166], [5.63, 10.166, 19.31], [9.184, 9.072, 23.166], [5.698, 3.582, 21.015], [5.688, 5.26, 24.69], [7.436, 2.105, 20.575], [0.359, 7.333, 20.524], [7.434, 7.66, 22.682], [0.437, 6.407, 24.267], [0.432, 7.659, 22.682], [9.185, 7.701, 24.64], [5.791, 8.826, 20.93], [2.221, 9.78, 19.047], [5.687, 0.01, 24.689], [4.108, 0.425, 16.023], [2.21, 8.803, 20.898], [9.141, 6.23, 20.905], [2.6, 9.678, 16.981], [2.182, 7.7, 24.642], [5.717, 1.069, 20.775], [2.184, 9.071, 23.168], [7.437, 6.406, 24.266], [3.93, 7.659, 22.683], [7.45, 6.086, 19.021], [0.435, 1.157, 24.264], [0.435, 10.184, 22.876], [0.308, 2.256, 20.562], [7.785, 8.605, 18.837], [0.804, 0.673, 19.424], [8.838, 4.634, 14.275], [0.431, 2.408, 22.68], [7.846, 1.516, 14.449], [4.048, 3.535, 19.012], [9.031, 4.768, 19.409], [7.436, 7.456, 20.581], [9.185, 0.01, 24.69], [3.928, 2.408, 22.681], [5.635, 4.854, 19.262], [0.437, 4.936, 22.877], [2.186, 0.009, 24.69], [2.137, 3.207, 20.883], [5.682, 2.451, 24.635], [2.081, 6.228, 20.546], [3.881, 7.335, 20.519], [2.188, 5.258, 24.691], [3.936, 1.157, 24.265], [9.182, 2.451, 24.636], [3.935, 4.935, 22.876], [5.683, 7.701, 24.638], [9.185, 3.822, 23.164], [7.258, 6.521, 15.702], [7.436, 1.158, 24.263], [3.934, 10.184, 22.876], [9.154, 3.533, 21.048], [6.745, 9.4, 13.195], [5.684, 9.072, 23.166], [4.039, 2.324, 20.572], [7.431, 2.411, 22.679], [5.64, 6.284, 20.75], [9.283, 10.063, 19.273], [9.186, 5.26, 24.69], [9.186, 1.015, 20.763], [7.436, 4.937, 22.874], [3.96, 6.091, 18.826], [0.93, 5.13, 14.35], [0.776, 9.509, 15.461], [2.772, 3.18, 14.585], [4.256, 7.209, 16.576], [5.721, 5.17, 17.188], [3.031, 1.982, 16.464], [2.094, 4.755, 18.84], [5.135, 1.74, 14.674], [2.257, 7.464, 15.092], [10.469, 6.08, 18.763], [2.361, 0.416, 14.164], [8.548, 4.819, 17.14], [8.298, 0.299, 12.25], [8.829, 7.127, 17.392], [10.383, 7.121, 15.845], [8.863, 2.162, 16.806], [0.388, 8.633, 18.9], [9.661, 10.385, 17.165], [8.292, 6.653, 13.067], [2.11, 5.453, 16.657]]}, "structure_after_r2SCAN": {"cell_angstrom": [10.5, 10.5, 30.0], "elements": "Si O O Si Si O O O O Si O O O Si O Si O Si O O O O Si O Si Si Si Si O O Si O O O Si Si Si Si O O O O Si O O O Si O O O O O O O O Si O O O O O O O O O Si O Si O Si O Si O O O Hf O O Hf O Hf Hf Hf O O Hf Hf O Hf O O O Hf O Hf O O O O O Hf Hf O O Hf O Hf O O O O O O Hf Hf O O Hf O O O O O Hf O Hf O O O Hf O Hf O O O Hf Hf O O Hf O O O O O Ac Ac Ac O O Gd O O O O O Ac Gd O Ac O O Ac O", "tags": "01111010111010101101110001110011001101001000010100111111110111100010000121221121212121122221121111212221221111211112212212112222221221121211212111111111111111111111", "positions_angstrom": [[6.169, 8.598, 8.69], [1.92, 9.693, 11.605], [9.981, 3.22, 9.809], [0.684, 8.624, 11.465], [10.182, 3.636, 13.925], [3.147, 6.063, 6.931], [3.69, 6.069, 10.746], [7.966, 6.501, 6.187], [5.511, 7.929, 10.078], [1.303, 5.96, 15.188], [0.159, 2.922, 18.547], [3.481, 0.656, 8.35], [0.116, 2.461, 14.957], [1.668, 5.991, 7.621], [6.037, 5.646, 11.771], [1.436, 3.488, 6.322], [4.516, 10.033, 12.454], [2.968, 0.025, 12.518], [7.749, 8.847, 8.881], [4.235, 8.246, 18.612], [5.037, 1.338, 10.362], [1.386, 7.17, 11.609], [9.06, 3.06, 6.667], [9.16, 4.525, 7.312], [2.323, 1.757, 8.538], [10.416, 4.08, 11.093], [5.38, 4.391, 12.649], [2.082, 6.099, 10.61], [2.502, 4.258, 5.309], [5.231, 5.897, 5.531], [8.912, 7.928, 9.612], [8.206, 7.751, 11.039], [0.892, 1.212, 9.06], [1.892, 6.64, 9.101], [5.004, 6.857, 11.21], [7.346, 4.631, 16.027], [6.396, 6.218, 6.675], [5.212, 8.84, 13.363], [6.425, 4.864, 7.612], [9.197, 1.808, 7.701], [9.456, 5.291, 11.409], [5.918, 7.503, 7.53], [6.14, 3.351, 7.035], [2.119, 2.193, 6.986], [5.834, 2.175, 8.104], [2.994, 2.815, 9.582], [3.899, 4.96, 5.958], [4.595, 7.531, 12.62], [10.445, 3.09, 5.727], [4.702, 3.563, 6.286], [4.697, 8.916, 14.886], [2.929, 1.559, 11.948], [1.457, 4.65, 10.893], [-0.0, 3.07, 12.413], [6.997, 3.102, 15.488], [3.853, 2.36, 10.872], [4.301, 3.641, 11.699], [8.972, 0.82, 10.135], [7.493, 2.953, 6.152], [4.66, 4.809, 14.027], [6.495, 3.235, 12.913], [10.337, 8.693, 10.056], [5.518, -0.055, 17.162], [9.209, 6.753, 8.519], [0.376, 6.528, 6.7], [5.028, 0.92, 8.769], [10.206, 8.898, 12.762], [9.854, 1.72, 9.183], [5.696, 10.062, 8.269], [9.309, 6.097, 7.07], [1.32, 4.409, 7.682], [6.55, 2.197, 14.192], [7.588, 9.717, 22.531], [7.702, 0.319, 18.685], [2.334, 1.982, 24.296], [5.838, 3.353, 22.821], [3.734, 0.196, 19.319], [7.554, 3.04, 18.722], [4.09, 5.936, 23.924], [9.354, 8.371, 20.677], [2.338, 3.352, 22.823], [5.803, 9.737, 18.977], [9.337, 8.603, 22.824], [5.872, 3.146, 20.702], [5.841, 4.791, 24.347], [7.585, 1.702, 20.238], [0.528, 6.889, 20.189], [7.586, 7.191, 22.339], [0.59, 5.938, 23.924], [0.585, 7.19, 22.339], [9.338, 7.233, 24.297], [5.91, 8.388, 20.649], [2.362, 9.37, 18.76], [5.84, -0.459, 24.346], [4.096, 0.248, 15.896], [2.342, 8.323, 20.595], [9.302, 5.816, 20.58], [2.632, 9.524, 16.772], [2.335, 7.231, 24.299], [5.878, 0.649, 20.406], [2.337, 8.602, 22.825], [7.59, 5.938, 23.923], [4.083, 7.19, 22.34], [7.619, 5.69, 18.742], [0.588, 0.689, 23.921], [0.588, 9.716, 22.533], [0.456, 1.839, 20.23], [7.798, 8.267, 18.611], [0.913, 0.215, 19.179], [8.795, 4.36, 14.15], [0.584, 1.94, 22.337], [7.755, 1.132, 14.073], [4.245, 3.104, 18.705], [9.194, 4.364, 19.079], [7.551, 7.03, 20.276], [9.338, -0.459, 24.347], [4.081, 1.94, 22.338], [5.788, 4.434, 18.925], [0.59, 4.467, 22.534], [2.339, -0.46, 24.348], [2.292, 2.758, 20.564], [5.835, 1.983, 24.292], [2.237, 5.789, 20.172], [4.028, 6.907, 20.141], [2.341, 4.79, 24.348], [4.088, 0.689, 23.922], [9.335, 1.983, 24.293], [4.088, 4.466, 22.533], [5.836, 7.232, 24.295], [9.338, 3.354, 22.821], [7.36, 6.203, 15.502], [7.589, 0.689, 23.92], [4.087, 9.716, 22.534], [9.307, 3.122, 20.727], [6.8, 8.758, 13.258], [5.837, 8.604, 22.822], [4.197, 1.891, 20.243], [7.583, 1.942, 22.336], [5.772, 5.858, 20.414], [9.432, 9.668, 19.018], [9.339, 4.791, 24.347], [9.33, 0.618, 20.481], [7.589, 4.468, 22.531], [4.131, 5.67, 18.456], [0.899, 4.83, 14.056], [0.851, 9.207, 15.198], [2.767, 2.957, 14.399], [4.466, 6.601, 16.04], [5.966, 4.737, 16.924], [3.072, 1.851, 16.342], [2.264, 4.284, 18.443], [5.092, 1.545, 14.481], [2.32, 7.147, 14.793], [10.63, 5.666, 18.45], [2.543, 0.184, 14.077], [8.752, 4.459, 16.868], [8.149, -0.208, 11.968], [8.979, 6.839, 17.161], [10.421, 6.803, 15.496], [8.85, 1.713, 16.564], [0.497, 8.201, 18.594], [9.679, 9.903, 16.917], [8.46, 6.547, 13.072], [2.169, 5.074, 16.276]]}, "run_times": ["melt and quench of 2 cells with the learned potential PET-MAD, 64 runs (164 atoms): 2,941 to 5,178 s each on 4 vCPUs (AMD EPYC, Intel Xeon).", "r²SCAN relaxation in VASP, 128 runs (164 atoms): 1,108 to 4,688 s each on 16 vCPUs (AMD EPYC, Intel Xeon).", "HSE06 single point in VASP, 4 runs (164 atoms): 1,620 to 2,258 s each on 16 vCPUs (AMD EPYC, Intel Xeon)."]}